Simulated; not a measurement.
{"formula": "Cs2RbH3", "space_group": "P-3m1", "property": "spin–orbit splittings at the band edges", "method": {"name": "r²SCAN with spin–orbit coupling", "program": "dft", "known_error": "In our tests on 11 semiconductors with no atom heavier than tellurium, r²SCAN's split-off energies were typically 5% under the measured ones (in Carrier and Wei, arXiv:cond-mat/0403409), while its gaps are usually too narrow, and its spin splittings have had only one test against measurement (Sakano et al., arXiv:1205.3005)."}, "notes": ["The bands, and so the gap, were made self-consistent with spin–orbit coupling, with no atom moved.", "The crystal has an inversion, which with time reversal keeps every level twofold, so no band's spins are split.", "The remaining notes are on the crystal's structure and ground state.", "The gap in r²SCAN+rVV10 is typically 20 to 30% too narrow, by our tests."], "structure": {"cell": {"a": 4.352, "c": 10.753}, "sites": [["Cs", "2d", "1/3", "2/3", 0.3277], ["Rb", "1a", 0, 0, 0], ["H", "1b", 0, 0, 0.5], ["H", "2d", "1/3", "2/3", 0.8471]], "relaxed_in": "r²SCAN+rVV10", "starting_structure": "a calculated one from the Open Quantum Materials Database"}, "values": {"r²SCAN_gap_without_the_coupling_eV": 2.75, "r²SCAN_gap_with_the_coupling_eV": 2.75, "valence_top_at": "A", "conduction_bottom_at": "L", "valence_spin_splitting_meV": 0, "valence_spin_splitting_coefficient_α_eV_Å": 0, "conduction_spin_splitting_meV": 0, "conduction_spin_splitting_coefficient_α_eV_Å": 0}, "ground_state": {"method": "r²SCAN+rVV10", "program": "dft", "energy_above_hull_meV_per_atom": 8, "magnetic_order": "none"}, "notes_on_the_results": {"notes": ["Without the coupling, neither edge is a threefold level that lies clear of the other bands, so no split-off energy is given."]}, "run_times": {"this_property": ["r²SCAN single point, 2 runs (6 atoms): 6 s (81 k-points) and 8 s (243 k-points) on 4 vCPUs (Intel Xeon).", "r²SCAN single point with band energies, 2 runs (6 atoms, 81 k-points): 15 s (bands at 11 k-points) and 22 s (bands at 59 k-points) on 4 vCPUs (Intel Xeon).", "r²SCAN+SOC single point with band energies (6 atoms, 81 k-points, with a search for the band edges over many further k-points): 10 s on 16 vCPUs (Intel Xeon).", "Together these used 6.1 vCPU-minutes."]}}